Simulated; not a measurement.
{"material": "amorphous SiO₂/largely crystalline HfO₂ with an oxide layer of 75% Ca and 25% Ti", "family": "dipole layers between amorphous silica and largely crystalline hafnia", "design": {"dopant": "Ti", "codopant": "Ca", "share": 75}, "added_cations_1e14_per_cm2": {"Ca": 5.44, "Ti": 1.81}, "method": "Learned potentials made this structure. NEP89 quenched the two films, and PET-MAD relaxed them, and then, with every mass set to 25 u, melted the middle of the stack at 5000 K, held it at 3200 K for 4.5 ps, cooled it to 1400 K in 9 ps and then to 100 K, and relaxed it. r²SCAN at 500 eV (PAW, Γ point, dipole correction) then relaxed it for up to 12 steps, towards 0.12 eV/Å. Atoms tagged 0 stayed where the potentials put them, and those tagged 2 moved as one body. The undoped stacks' and crystalline oxides' values were calculated beforehand in the DFT code, with the same PAW files. A threshold shift is the vacuum step of a blank, which is the same stack with a layer of HfO₂, less this stack's.", "check_against_measurements": "This method missed its check: for six elements, differences between mean shifts were 0.32 V off, where 0.25 was allowed and predicting no change gives 0.44. That supports a large change's direction, and not its size. The other quantities are unchecked. No measured shift was compared for Ca. Measured with Ti alone, in other stacks: about +0.25 V for 1 nm of its oxide (Maeng et al., Applied Physics Letters 96, 082905, 2010).", "limits": "There is no silicon channel, gate metal or fixed charge, and the layer was put at the interface by hand. The potentials have no explicit long-range electrostatics. PET-MAD's energies favour large dipoles more than r²SCAN's do, so it probably exaggerates differences between layers. The slab's free faces can set its gap. The melt's height is fixed by an assumed volume for each oxide, which the added thickness mostly repeats.", "note": "This is one small glass. Its step scatters from glass to glass by 0.6 to 1.2 V, depending on the layer, so only the mean of many is a prediction. A state's shares are as the DFT code divides it among the atoms, and another division would give other shares.", "zero_of_the_shifts": "The blank only adds HfO₂ to HfO₂, which should shift nothing, yet its vacuum step lies 0.26 ± 0.05 V from that of the stack with no layer, for an unknown cause. So the zero of these shifts is unsure by about that much, and those from the blank were mostly more negative than the measured ones.", "threshold_shift_of_all_cells_V": {"mean": -0.563, "standard_error": 0.072, "cells": 128, "mean_from_the_stack_with_no_layer": -0.298}, "r2SCAN": {"vacuum_step_hafnia_less_silica_eV": 0.542, "slab_gap_eV": 2.959, "highest_filled_state_shares": {"O": 0.93, "Si": 0.0, "Hf": 0.04, "Ca": 0.02, "Ti": 0.01}, "lowest_empty_state_shares": {"O": 0.23, "Si": 0.02, "Hf": 0.0, "Ca": 0.02, "Ti": 0.73}, "threshold_shift_V": -2.182, "largest_force_left_eV_per_angstrom": 0.076, "dopants": {"Ca": {"effective_coordination_number": 4.58, "oxygen_bond_angstrom": 2.369, "share_of_its_oxygens_on_Si": 0.69, "share_of_its_oxygens_on_Hf": 0.35}, "Ti": {"effective_coordination_number": 4.1, "oxygen_bond_angstrom": 1.835, "share_of_its_oxygens_on_Si": 0.5, "share_of_its_oxygens_on_Hf": 0.25}}, "Si_O_Si_bridges": 41, "oxygens_on_one_Si": 14, "O_O_bonds": 0}, "HSE06_on_that_structure": {"vacuum_step_hafnia_less_silica_eV": 0.532, "slab_gap_eV": 4.169}, "structure_from_the_learned_potentials": {"cell_angstrom": [10.5, 10.5, 29.0], "elements": "O O Si O Si O Si O O O O Si O Si O O Si O O O O O O Si O O O O Si O O O Si Si Si O O Si O O Si O Si O O Si Si O O Si O Si Si O Si Si O O O O O O O O O O O Si O O Si Si O O Hf Hf O O O Hf Hf O O O O Hf Hf O Hf O Hf Hf O O O O O O O Hf Hf O O O O O O O O O Hf Hf O O O Hf Hf O O Hf O Hf O O O O Hf O Hf Hf O Hf Hf O O O O O Hf O Hf O O O O O Ca O O O O O Ca Ti Ca Ti O Ca Ca O O Ca", "tags": "000011001110110101010000001100001000010110110011101011110100011001001010111221221112122122212111212211112111122112121222212221112221122212121221111111111111111111", "positions_angstrom": [[2.664, 7.051, 7.654], [5.564, 3.476, 8.126], [6.219, 0.589, 7.156], [2.446, 10.055, 9.066], [5.876, 2.853, 11.264], [4.695, 0.327, 14.507], [6.163, 3.412, 6.625], [1.375, 8.033, 5.622], [5.292, 5.285, 18.281], [6.617, 6.86, 10.226], [9.0, 8.598, 12.077], [8.824, 4.387, 7.443], [7.358, 3.481, 11.532], [8.353, 10.076, 12.378], [7.292, 1.156, 8.268], [10.5, 6.324, 12.292], [5.41, 6.345, 6.132], [4.098, 7.348, 9.865], [6.736, 7.254, 5.822], [0.37, 0.324, 10.224], [0.376, 8.959, 7.873], [8.032, 5.595, 8.123], [9.531, 3.603, 8.684], [0.558, 3.048, 8.706], [3.46, 4.846, 8.704], [6.916, 9.828, 6.421], [7.678, 4.782, 17.329], [5.829, 1.419, 10.464], [0.179, 8.973, 6.275], [4.008, 6.889, 5.438], [3.392, 2.081, 8.726], [5.607, 4.732, 5.808], [3.126, 4.83, 16.188], [7.649, 8.38, 6.613], [3.836, 6.4, 8.581], [9.908, 4.815, 6.303], [5.872, 1.86, 6.159], [10.16, 1.775, 13.696], [5.21, 6.528, 7.73], [0.651, 8.307, 10.427], [1.2, 1.472, 11.083], [7.77, 8.082, 8.224], [5.453, 7.964, 10.589], [9.156, 6.666, 10.163], [9.162, 8.438, 5.976], [3.307, 0.58, 8.103], [7.861, 6.801, 9.193], [6.637, 4.767, 14.204], [0.799, 1.616, 14.757], [0.934, 4.253, 6.197], [1.739, 3.895, 16.179], [4.21, 3.451, 8.99], [6.884, 0.37, 9.815], [6.935, 10.149, 13.233], [0.918, 9.523, 9.356], [6.296, 0.332, 14.695], [0.987, 2.714, 5.576], [4.719, 3.686, 10.523], [1.383, 4.032, 7.727], [1.86, 5.415, 5.564], [4.829, 0.07, 7.852], [1.134, 2.924, 10.177], [8.11, 0.262, 10.888], [2.594, 0.757, 6.648], [7.766, 3.491, 6.644], [0.187, 2.157, 12.173], [0.278, 0.039, 5.768], [2.464, 6.873, 6.034], [6.03, 9.445, 9.997], [0.528, 1.597, 7.957], [10.011, 7.505, 11.318], [1.073, 1.298, 6.427], [4.356, 3.78, 16.389], [9.063, 3.063, 13.731], [8.907, 5.158, 19.345], [2.527, 8.733, 23.142], [1.056, 8.736, 21.748], [2.187, 1.541, 17.752], [9.027, 8.744, 21.541], [2.529, 1.731, 23.141], [8.8, 8.667, 19.453], [2.384, 0.044, 19.84], [7.529, 8.638, 17.846], [1.381, 10.485, 23.562], [10.179, 3.437, 19.857], [2.528, 5.229, 23.139], [10.444, 3.483, 22.026], [2.449, 3.601, 19.279], [7.781, 5.235, 23.126], [3.826, 6.982, 23.511], [5.191, 6.984, 22.036], [3.597, 1.685, 19.38], [3.825, 10.482, 23.517], [6.194, 6.855, 16.028], [10.165, 1.683, 17.946], [5.082, 8.143, 12.132], [9.028, 1.734, 21.544], [10.159, 10.491, 19.954], [1.06, 5.232, 21.743], [5.189, 10.484, 22.038], [3.62, 5.347, 19.422], [10.118, 8.924, 17.93], [4.941, 0.009, 19.858], [2.43, 6.986, 19.637], [3.773, 8.738, 21.556], [7.672, 6.793, 19.459], [10.184, 7.032, 19.803], [4.93, 3.315, 19.83], [5.476, 2.488, 12.778], [6.303, 8.735, 21.742], [5.192, 3.483, 22.035], [0.904, 3.334, 18.022], [7.365, 1.745, 17.845], [6.305, 1.732, 21.749], [7.62, 3.553, 19.558], [10.446, 6.984, 22.024], [3.546, 8.778, 19.455], [9.078, 6.987, 23.494], [6.635, 10.482, 23.56], [7.78, 8.735, 23.127], [9.031, 5.236, 21.541], [6.113, 7.14, 18.155], [1.381, 3.484, 23.562], [9.076, 10.486, 23.504], [3.777, 1.73, 21.555], [2.157, 8.9, 17.935], [0.959, 10.499, 18.408], [4.884, 1.559, 17.797], [7.783, 1.733, 23.131], [10.443, 10.486, 22.029], [3.825, 3.479, 23.511], [6.31, 10.449, 18.044], [8.72, 1.763, 19.407], [6.305, 5.235, 21.741], [6.636, 3.487, 23.557], [1.383, 6.981, 23.557], [4.931, 7.116, 19.916], [9.076, 3.485, 23.497], [1.02, 7.127, 17.983], [3.777, 5.23, 21.555], [6.066, 3.362, 18.079], [1.059, 1.735, 21.746], [6.637, 6.986, 23.555], [7.665, 10.451, 19.589], [6.886, 1.867, 14.83], [6.866, 10.066, 15.973], [9.0, 8.58, 15.974], [2.587, 1.019, 11.644], [10.459, 5.187, 17.965], [9.356, 0.348, 13.394], [3.137, 5.7, 14.817], [8.837, 6.45, 15.103], [4.958, 6.681, 14.027], [7.454, 5.592, 15.699], [4.477, 0.102, 12.272], [7.12, 3.142, 13.603], [0.616, 7.382, 16.098], [9.565, 4.197, 11.5], [0.606, 5.864, 14.628], [4.935, 8.785, 17.937], [2.795, 5.811, 17.492], [3.078, 1.816, 15.637]]}, "structure_after_r2SCAN": {"cell_angstrom": [10.5, 10.5, 29.0], "elements": "O O Si O Si O Si O O O O Si O Si O O Si O O O O O O Si O O O O Si O O O Si Si Si O O Si O O Si O Si O O Si Si O O Si O Si Si O Si Si O O O O O O O O O O O Si O O Si Si O O Hf Hf O O O Hf Hf O O O O Hf Hf O Hf O Hf Hf O O O O O O O Hf Hf O O O O O O O O O Hf Hf O O O Hf Hf O O Hf O Hf O O O O Hf O Hf Hf O Hf Hf O O O O O Hf O Hf O O O O O Ca O O O O O Ca Ti Ca Ti O Ca Ca O O Ca", "tags": "000011001110110101010000001100001000010110110011101011110100011001001010111221221112122122212111212211112111122112121222212221112221122212121221111111111111111111", "positions_angstrom": [[2.664, 7.051, 7.654], [5.564, 3.476, 8.126], [6.219, 0.589, 7.156], [2.446, 10.055, 9.066], [5.886, 2.838, 11.232], [4.736, 0.335, 14.405], [6.163, 3.412, 6.625], [1.375, 8.033, 5.622], [5.414, 5.388, 18.027], [6.612, 6.851, 10.205], [9.014, 8.605, 12.029], [8.824, 4.387, 7.443], [7.374, 3.453, 11.461], [8.384, 10.098, 12.303], [7.292, 1.156, 8.268], [10.535, 6.309, 12.22], [5.41, 6.345, 6.132], [4.106, 7.368, 9.842], [6.736, 7.254, 5.822], [0.379, 0.325, 10.218], [0.376, 8.959, 7.873], [8.032, 5.595, 8.123], [9.531, 3.603, 8.684], [0.558, 3.048, 8.706], [3.46, 4.846, 8.704], [6.916, 9.828, 6.421], [7.804, 4.848, 17.069], [5.837, 1.401, 10.437], [0.179, 8.973, 6.275], [4.008, 6.889, 5.438], [3.392, 2.081, 8.726], [5.607, 4.732, 5.808], [3.21, 4.907, 15.954], [7.649, 8.38, 6.613], [3.836, 6.4, 8.581], [9.908, 4.815, 6.303], [5.872, 1.86, 6.159], [10.174, 1.773, 13.672], [5.21, 6.528, 7.73], [0.68, 8.303, 10.413], [1.218, 1.478, 11.066], [7.77, 8.082, 8.224], [5.472, 7.988, 10.544], [9.169, 6.695, 10.13], [9.162, 8.438, 5.976], [3.307, 0.58, 8.103], [7.866, 6.801, 9.19], [6.688, 4.839, 14.015], [0.818, 1.589, 14.714], [0.934, 4.253, 6.197], [1.831, 3.973, 15.922], [4.21, 3.451, 8.99], [6.91, 0.372, 9.792], [6.938, 10.244, 13.08], [0.923, 9.525, 9.358], [6.332, 0.378, 14.573], [0.987, 2.714, 5.576], [4.72, 3.677, 10.51], [1.383, 4.032, 7.727], [1.86, 5.415, 5.564], [4.829, 0.07, 7.852], [1.153, 2.926, 10.161], [8.172, 0.264, 10.803], [2.594, 0.757, 6.648], [7.766, 3.491, 6.644], [0.208, 2.15, 12.151], [0.278, 0.039, 5.768], [2.464, 6.873, 6.034], [6.07, 9.441, 9.932], [0.528, 1.597, 7.957], [10.029, 7.507, 11.291], [1.073, 1.298, 6.427], [4.453, 3.879, 16.127], [9.078, 3.06, 13.67], [9.049, 5.263, 19.126], [2.67, 8.846, 22.899], [1.199, 8.849, 21.506], [2.311, 1.675, 17.546], [9.17, 8.857, 21.298], [2.671, 1.844, 22.898], [8.948, 8.782, 19.224], [2.52, 0.151, 19.595], [7.659, 8.741, 17.65], [1.524, 10.597, 23.32], [10.32, 3.552, 19.615], [2.67, 5.342, 22.896], [10.587, 3.595, 21.783], [2.583, 3.719, 19.058], [7.924, 5.348, 22.883], [3.968, 7.095, 23.269], [5.333, 7.096, 21.793], [3.728, 1.801, 19.154], [3.967, 10.595, 23.274], [6.345, 6.962, 15.825], [10.292, 1.803, 17.724], [5.106, 8.208, 12.073], [9.17, 1.846, 21.301], [10.297, 10.596, 19.706], [1.202, 5.345, 21.5], [5.331, 10.596, 21.796], [3.754, 5.457, 19.19], [10.251, 9.039, 17.69], [5.082, 0.124, 19.611], [2.564, 7.094, 19.394], [3.916, 8.85, 21.313], [7.816, 6.876, 19.217], [10.329, 7.144, 19.555], [5.068, 3.426, 19.591], [5.475, 2.494, 12.738], [6.446, 8.848, 21.5], [5.334, 3.595, 21.793], [1.027, 3.445, 17.814], [7.493, 1.84, 17.634], [6.448, 1.844, 21.506], [7.757, 3.669, 19.323], [10.589, 7.097, 21.782], [3.674, 8.887, 19.216], [9.221, 7.1, 23.251], [6.778, 10.594, 23.318], [7.923, 8.848, 22.885], [9.174, 5.348, 21.298], [6.249, 7.245, 17.943], [1.523, 3.596, 23.32], [9.219, 10.599, 23.262], [3.92, 1.843, 21.312], [2.29, 9.007, 17.695], [1.096, 10.609, 18.168], [5.005, 1.672, 17.554], [7.925, 1.845, 22.889], [10.585, 10.599, 21.786], [3.968, 3.592, 23.269], [6.434, 10.553, 17.867], [8.855, 1.868, 19.18], [6.448, 5.348, 21.499], [6.779, 3.6, 23.314], [1.526, 7.094, 23.314], [5.064, 7.222, 19.673], [9.218, 3.598, 23.254], [1.148, 7.24, 17.764], [3.92, 5.342, 21.313], [6.204, 3.467, 17.863], [1.202, 1.848, 21.504], [6.78, 7.098, 23.313], [7.803, 10.557, 19.38], [6.866, 1.926, 14.77], [6.98, 10.102, 15.786], [9.124, 8.649, 15.764], [2.622, 1.039, 11.582], [10.574, 5.296, 17.709], [9.376, 0.346, 13.34], [3.195, 5.793, 14.596], [8.962, 6.512, 14.865], [5.003, 6.818, 13.956], [7.572, 5.675, 15.472], [4.494, 0.094, 12.218], [7.13, 3.17, 13.532], [0.73, 7.499, 15.876], [9.593, 4.2, 11.555], [0.727, 5.904, 14.516], [5.065, 8.886, 17.708], [2.891, 5.881, 17.258], [3.223, 1.901, 15.49]]}, "run_times": ["melt and quench of 2 cells with the learned potential PET-MAD, 64 runs (162 atoms): 3,599 to 6,695 s each on 4 vCPUs (AMD EPYC, Intel Xeon).", "r²SCAN relaxation, 128 runs (162 atoms): 122 to 796 s each on 16 vCPUs (AMD EPYC, Intel Xeon).", "HSE06 single point, 4 runs (162 atoms): 448 to 781 s each on 16 vCPUs (AMD EPYC, Intel Xeon)."]}